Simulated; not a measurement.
{"formula": "SnNb2O6", "space_group": "C2/c", "property": "an insulator's quasiparticle gap, as photoemission measures it", "method": {"name": "G₀W₀, starting from the crystal as relaxed in r²SCAN", "program": "dft", "settings": {"start": "r²SCAN"}, "as_run": ["G₀W₀ from r²SCAN, by the DFT code, on the structure that r²SCAN relaxed in the DFT code, with the screening's full dependence on frequency and without spin–orbit coupling or phonons."], "by_quantity": ["band gap, least direct gap: G₀W₀ from r²SCAN"], "in_general": "One step of many-body perturbation theory corrects a starting functional's band edges for screened exchange and correlation. Excitons, phonons and spin–orbit coupling, which usually lower absorption edges, are left out. Started from r²SCAN it averaged 0.1 eV above 24 simple solids' measured gaps, and started from HSE06 0.3, scattering by 0.2. From r²SCAN, shallow filled d levels left gaps too narrow, by 1.4 eV in CuCl and 0.5 in ZnO, probably partly because our basis is incomplete. The DFT code calculates the quasiparticle levels. Our own scripts extrapolate them in plane waves and k-points, interpolate the corrections onto the crystal's denser bands, and for heavy atoms may estimate spin–orbit coupling from its effect in r²SCAN."}, "notes": ["G₀W₀ from r²SCAN, by the DFT code, on the structure that r²SCAN relaxed in the DFT code, with the screening's full dependence on frequency and without spin–orbit coupling or phonons."], "caution": "Some of these results are doubtful; see the notes after them.", "structure": {"cell": {"a": 17.168, "b": 4.892, "c": 5.586, "beta": 91.4}, "sites": [["Sn", "4e", 0, 0.2273, 0.25], ["Nb", "8f", 0.1699, 0.2407, 0.6749], ["O", "8f", 0.0729, 0.0804, 0.5931], ["O", "8f", 0.1435, 0.4605, 0.9267], ["O", "8f", 0.2192, 0.0607, 0.3508]], "relaxed_in": "r²SCAN", "starting_structure": "a measured one from the Crystallography Open Database"}, "values": {"band_gap_by_G₀W₀_from_r²SCAN_in_eV": 3.07, "least_direct_gap_by_G₀W₀_from_r²SCAN_in_eV": 3.2, "excess_of_the_least_direct_gap_over_the_band_gap_by_G₀W₀_from_r²SCAN_in_eV": 0.13}, "notes_on_the_results": {"notes": ["Band gap by G₀W₀: 3.07 eV, indirect, from the zone-boundary point k = (1, 0, 0) to a point near k = (0.98, 0.27, −0.14). The least direct gap is 3.20 eV, at a point near k = (1, 0.19, −0.08). Here k is in the reciprocal axes of the conventional cell.", "In r²SCAN, G₀W₀'s two edge states lie 1.93 eV apart. With bare exact exchange in place of r²SCAN's exchange and correlation they would lie 9.5 eV apart, so screening takes back 6.4 eV. The quasiparticles' weights Z are 0.78 at the top and 0.77 at the bottom.", "Convergence: 25 k-points, with the screening and the empty bands cut off at 100 eV, give an unconverged 3.10 eV. Extrapolating the mesh, from 15 and 25 points, changes that by +0.01 eV. Extrapolating the basis, by runs with harder PAW files and cutoffs of up to 260 eV on a coarser mesh, and by a remainder that is fitted to higher cutoffs in small cells, changes it by −0.04 eV. An edge lies between the mesh's points, where the correction is interpolated. The numerical error is about ±0.06 eV, mostly from the basis.", "Spin–orbit coupling changes r²SCAN's gap by under 0.02 eV."], "on_the_method": {"caveats": ["An edge lies between the mesh's points, where the correction is interpolated. The numerical error is about ±0.06 eV, mostly from the basis."], "uncertainty_of_the_calculation": {"band gap": "0.06 eV"}}}, "run_times": {"this_calculation": ["G₀W₀@r²SCAN quasiparticle energies with their ground state, 3 runs (18 atoms): from 25 s (2×2×2 k-mesh, 609 bands, 100 eV screening cutoff) to 49 s (2×2×2 k-mesh, 657 bands, 105 eV screening cutoff) on 4 vCPUs (AMD EPYC), summing to 1.8 min.", "G₀W₀@r²SCAN quasiparticle energies with their ground state, 2 runs (18 atoms): 14 s (25 k-points, 609 bands, 100 eV screening cutoff) and 33 s (2×2×2 k-mesh, 1,213 bands, 165 eV screening cutoff) on 16 vCPUs (AMD EPYC).", "G₀W₀@r²SCAN quasiparticle energies with their ground state (18 atoms, 2×2×2 k-mesh, 2,316 bands, 260 eV screening cutoff): 63 s on 60 vCPUs (AMD EPYC).", "r²SCAN single point with band energies, 2 runs (18 atoms, 36 k-points): 8 s (bands at 11 k-points) and 9 s (bands at 3 k-points) on 4 vCPUs (AMD EPYC).", "r²SCAN+SOC single point with band energies (18 atoms, 36 k-points, with a search for the band edges over many further k-points): 14 s on 16 vCPUs (AMD EPYC).", "Together these used 88 vCPU-minutes."]}}